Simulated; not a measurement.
{"formula": "La4Sb2O", "space_group": "P2_1/m", "property": "orbital make-up of the electronic states", "method": {"name": "r²SCAN+rVV10, with Löwdin's projections of the states", "program": "our DFT code", "known_error": "In our tests on 61 crystals, our DFT code and VASP agreed within 0.05 eV on a centre and 1 point on a share nine times in ten, but another choice of orbitals often changes a share by 10 to 60% of itself, and typically moves a centre by 0.1 eV, or by 0.3 for an early metal's d and 0.7 for a metal's p."}, "notes": ["Our DFT code projects the states on free atoms' orbitals, made orthogonal by Löwdin's method, and our own script averages over energy, so counts and shares are approximate.", "A shell's centre is the mean energy of the middle 80% of its filled states, over all its element's atoms, and its marks are the means around their 10% and 90% points. Its count includes its share of the bonds, so a formally empty shell has one too.", "What a shell has below the lowest energy that is counted, as in the 2s bands of N, O and F, is left out, so its count can be short.", "Energies are from the Fermi level, and states are counted down to −12 eV, or −17 for Sb 5s. A shell may have gaps between its marks, so its centre is a mean and needn't be a level. Weight in a distant band can pull a mark far out, and the centre too.", "Densities of states are of both spins, and are converged to about 5%, except beside narrow peaks and in dips. Those at the Fermi level are averaged over about 0.1 eV, so beside a steep edge they take in its tail.", "The rest of the states lies in shells that aren't named, such as most elements' outer s, or in no orbital, as between the atoms. Most metals' empty p shells aren't projected on, so their neighbours' counts and shares take in part of that weight.", "The d shell of La is wide enough to take in part of the neighbours' states, so its weight in the filled states and at the Fermi level can be too high.", "The f shell of La is empty in the free atom, so its count is mixed in from other states, and its weight in the filled states and at the Fermi level depends much on the projection.", "These states are calculated without spin–orbit coupling, which would split Sb 5p."], "caution": "The crystal's structure or ground state is in some doubt; see the notes after the results.", "values": {"filled_shells": {"La 5d": {"electrons_per_atom": 2.0, "centre_eV": -2.25, "lower_mark_eV": -6.6, "upper_mark_eV": -0.2}, "La 4f": {"electrons_per_atom": 0.2, "centre_eV": -2.17, "lower_mark_eV": -5.6, "upper_mark_eV": -0.2}, "Sb 5s": {"electrons_per_atom": 1.5, "centre_eV": -9.29, "lower_mark_eV": -9.5, "upper_mark_eV": -8.9}, "Sb 5p": {"electrons_per_atom": 3.7, "centre_eV": -2.55, "lower_mark_eV": -3.4, "upper_mark_eV": -1.8}, "O 2p": {"electrons_per_atom": 4.6, "centre_eV": -5.45, "lower_mark_eV": -5.6, "upper_mark_eV": -5.0}}, "states_at_the_fermi_level_per_eV_per_atom": 0.59, "mean_states_per_eV_per_atom_in_ranges_from_the_fermi_level": {"−1.5 to 0 eV": 0.39, "−0.3 to 0 eV": 0.61, "0 to 0.3 eV": 0.68, "0 to 1.5 eV": 1.06}, "shares_at_the_fermi_level_percent": {"La 5d": 80, "La 4f": 8, "Sb 5p": 4, "O 2p": 1, "the rest": 6}, "states_at_the_fermi_level_per_eV_per_atom_of_its_element": {"La 5d": 0.83, "La 4f": 0.087, "Sb 5s": 0.007, "Sb 5p": 0.083, "O 2p": 0.048}}, "structure": {"cell": {"a": 7.41, "b": 6.721, "c": 8.864, "beta": 106.78}, "sites": [["La", "2e", 0.0962, 0.25, 0.3727], ["La", "2e", 0.1246, 0.25, 0.9293], ["La", "4f", 0.4952, 0.0159, 0.7325], ["Sb", "2e", 0.7447, 0.25, 0.0574], ["Sb", "2e", 0.7876, 0.25, 0.5725], ["O", "2e", 0.2944, 0.25, 0.1981]], "relaxed_in": "r²SCAN+rVV10", "starting_structure": "a calculated one from the Alexandria database"}, "ground_state": {"method": "r²SCAN+rVV10", "program": "our DFT code", "energy_above_hull_meV_per_atom": 102, "magnetic_order": "antiferromagnetic"}, "notes_on_the_results": {"notes": ["Within 1.5 eV of the Fermi level the density of states, per eV and atom and averaged over about 0.1 eV, is highest (2.43) at the upper end of that range. Within 1.5 eV of the Fermi level it is lowest (0.020) at −1.20 eV.", "The remaining notes are on the crystal's structure and ground state.", "DFT often gives a metal weak moments that the real one lacks, so this one's may not be real."]}, "run_times": {"this_property": ["Our DFT code, r²SCAN+rVV10 single point with density of states (28 atoms, 90 k-points, 400-point k-mesh for the density of states, spin-polarised): 16 min on 16 vCPUs (Intel Xeon)."]}}